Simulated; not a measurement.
{"material": "amorphous Ge₃₃Ga₁₇Se₅₀", "family": "infrared chalcogenide glasses", "design": {"base": "Se", "second": "Ge", "second_percent": 33, "third": "Ga", "third_percent": 17, "fourth": null, "fourth_percent": 0}, "nominal_atomic_percent": {"Ga": 17.0, "Ge": 33.0, "Se": 50.0}, "method": "One cell of this glass, which learned potentials quenched from the melt and DFT then relaxed. One cell's values scatter about the glass's. The melts were cooled under a load, which was chosen to bring six trial glasses near their measured densities. So fast a quench leaves more disorder than a real glass has, and the composition may really crystallise or unmix. VASP then calculated the cells in r²SCAN+rVV10 at one k-point, without spin. A cell counts as relaxed if no force is over 0.15 eV/Å. A learned potential proposes how the ions follow a strain or a field, and directions in which it slides are pinned. That can leave one cell's modulus a fifth too high. The moduli are Voigt's averages, an upper bound. Neighbours are counted within 0.4 Å of the sum of their covalent radii but not across four-membered rings, and their means are over the atoms. The mean bond length averages each kind of bond's median. The formation energy is from the elements' crystals and molecules, whose runs had their own cutoff and k-meshes, with no correction. The electrons' responses are plain r²SCAN's. The spectrum is of independent electrons on a finer mesh, with the empty bands raised by HSE06's shift. Tauc's line is fitted where α is 100,000 to 400,000 per cm. The index is at 1550 nm, from that spectrum alone. The index leaves out the defects' absorption, below the Tauc gap or under 0.25 eV in r²SCAN. A nearly gapless cell's index can be a fifth from the others'.", "check_against_measurements": {"summary": "Against measurements on chalcogenide films and glasses, this method's mean error, and its root-mean-square error in a change, were: density 3% low and 4% (32 cases, and 1 with no value); Young's modulus 14% low and 20% (32 cases); index 7% high and 11% (18 cases); dielectric constant κ 4% high and 24% (8 cases, and 2 with no value); Tauc gap 22% low and 29% (27 cases). Over amorphous materials of all sorts, they were 1% high and 2% for 50 bond lengths, and 1% high and 13% for 53 coordination numbers. Between like materials the Tauc gap did no better than predicting no change. There were too few cases to judge dielectric constant κ. No formation energy or thermal conductivity was compared.", "properties": {"density": {"bar": "met", "least_change_taken_as_resolved": "10%"}, "Young's modulus": {"bar": "missed, with an error in a change of 20%, against a bar of 13% and 44% for predicting no change", "least_change_taken_as_resolved": "22%"}, "refractive index": {"bar": "missed, with an error in a change of 11%, against a bar of 3.5% and 22% for predicting no change", "least_change_taken_as_resolved": "13%"}, "mean bond length": {"bar": "missed, with an error in a change of 2.7% among films, against a bar of 2% and 22% for predicting no change", "least_change_taken_as_resolved": "4%"}, "mean coordination number": {"bar": "missed, with an error in a change of 13% (15% among films), against a bar of 10% and 69% for predicting no change", "least_change_taken_as_resolved": "17%"}}, "failed": {"Tauc gap, between like materials": "an error in a change of 29%, against a bar of 9% and 24% for predicting no change"}}, "atoms_in_the_cell": {"Ga": 18, "Ge": 34, "Se": 52}, "density_g_per_cm3": 4.876, "youngs_modulus_gpa": 40.744, "mean_coordination": 3.154, "mean_bond_length_angstrom": 2.483, "formation_energy_ev_per_atom": -0.308, "bulk_modulus_gpa": 27.35, "shear_modulus_gpa": 16.275, "failures": [], "structure_from_the_learned_potential": {"cubic_cell_side_angstrom": 13.908, "positions_angstrom": {"Ga": [[1.881, 13.115, 10.337], [6.492, 0.914, 1.271], [12.801, 4.467, 6.939], [10.827, 9.22, 4.539], [5.182, 0.208, 11.623], [6.757, 0.701, 8.22], [4.178, 3.594, 12.882], [9.696, 8.075, 9.03], [11.893, 4.293, 1.931], [3.447, 2.668, 2.627], [5.385, 3.804, 5.44], [4.824, 7.168, 12.211], [11.955, 2.307, 12.467], [2.725, 9.247, 0.429], [4.848, 13.81, 5.002], [0.158, 10.764, 2.855], [12.547, 12.534, 11.87], [1.65, 1.186, 13.274]], "Ge": [[12.904, 8.827, 9.461], [2.235, 9.165, 10.286], [0.514, 6.698, 8.433], [7.453, 10.286, 11.972], [7.166, 12.728, 12.081], [1.073, 12.241, 5.661], [12.152, 0.702, 6.536], [3.478, 7.374, 4.553], [1.205, 4.391, 0.599], [1.557, 2.872, 7.821], [6.092, 8.828, 8.154], [3.39, 12.367, 8.27], [3.873, 4.446, 9.194], [11.439, 12.901, 4.834], [9.856, 9.965, 11.953], [5.637, 6.877, 3.17], [9.093, 0.356, 11.242], [4.714, 7.109, 6.951], [5.894, 7.107, 0.56], [8.473, 9.158, 1.827], [12.558, 8.839, 0.286], [9.369, 2.137, 4.336], [5.594, 11.269, 7.687], [3.581, 9.982, 4.932], [13.881, 7.374, 2.08], [9.927, 0.591, 1.531], [9.24, 7.29, 5.231], [10.333, 7.616, 12.405], [0.61, 1.002, 9.247], [12.362, 1.918, 10.089], [6.621, 9.458, 0.252], [9.376, 7.067, 0.776], [5.956, 8.843, 10.659], [10.799, 2.144, 8.153]], "Se": [[0.087, 5.096, 2.939], [9.266, 13.508, 4.073], [2.396, 7.5, 2.025], [6.807, 4.885, 3.872], [7.675, 5.574, 0.135], [0.574, 10.5, 0.435], [3.055, 13.243, 12.53], [4.633, 10.63, 0.905], [13.23, 0.398, 13.398], [5.321, 4.977, 11.243], [2.295, 10.357, 7.039], [11.568, 2.169, 2.953], [11.008, 11.494, 13.344], [10.289, 10.448, 2.492], [10.661, 6.248, 2.57], [2.456, 7.748, 12.378], [10.443, 4.213, 7.087], [8.868, 6.681, 10.77], [5.828, 4.95, 7.597], [1.298, 2.003, 1.658], [10.548, 10.266, 9.732], [4.221, 10.564, 10.625], [7.587, 12.394, 8.299], [4.735, 1.11, 9.435], [6.479, 1.506, 5.879], [3.128, 3.616, 4.783], [0.383, 11.293, 10.827], [13.405, 8.793, 4.055], [5.623, 11.451, 5.171], [13.454, 13.171, 7.908], [3.12, 6.89, 8.831], [11.468, 10.975, 6.147], [2.062, 3.076, 11.897], [2.848, 0.097, 6.361], [7.408, 8.492, 3.892], [9.616, 1.989, 12.888], [11.615, 7.424, 7.84], [4.505, 0.434, 2.609], [8.204, 2.388, 2.082], [0.416, 6.086, 6.113], [12.472, 4.375, 13.508], [13.73, 2.416, 5.87], [12.972, 12.902, 3.001], [5.985, 2.002, 13.035], [13.843, 4.333, 9.206], [2.435, 11.493, 3.451], [8.561, 1.983, 9.33], [8.301, 8.84, 7.228], [4.089, 4.459, 1.182], [7.573, 12.826, 0.551], [11.129, 13.541, 10.129], [12.676, 7.544, 11.86]]}}, "structure_relaxed_by_dft": {"cubic_cell_side_angstrom": 13.867, "positions_angstrom": {"Ga": [[1.857, 13.074, 10.319], [6.426, 0.891, 1.292], [12.826, 4.468, 6.902], [10.752, 9.185, 4.54], [5.165, 0.221, 11.586], [6.716, 0.747, 8.202], [4.159, 3.584, 12.834], [9.726, 8.088, 8.949], [11.825, 4.264, 1.971], [3.427, 2.689, 2.618], [5.409, 3.786, 5.413], [4.874, 7.115, 12.141], [11.911, 2.292, 12.435], [2.709, 9.193, 0.43], [4.798, 13.777, 5.004], [0.111, 10.69, 2.841], [12.51, 12.508, 11.827], [1.65, 1.208, 13.234]], "Ge": [[12.863, 8.842, 9.424], [2.246, 9.122, 10.237], [0.608, 6.701, 8.411], [7.463, 10.24, 11.966], [7.146, 12.68, 12.011], [1.021, 12.25, 5.613], [12.085, 0.677, 6.532], [3.437, 7.299, 4.538], [1.185, 4.453, 0.612], [1.584, 2.822, 7.736], [6.135, 8.815, 8.12], [3.325, 12.258, 8.248], [3.871, 4.439, 9.16], [11.362, 12.842, 4.842], [9.868, 9.93, 11.973], [5.601, 6.849, 3.158], [9.083, 0.338, 11.188], [4.849, 7.083, 6.848], [5.857, 7.065, 0.56], [8.458, 9.116, 1.801], [12.496, 8.764, 0.301], [9.292, 2.169, 4.352], [5.552, 11.249, 7.683], [3.542, 9.936, 4.881], [13.791, 7.326, 2.109], [9.856, 0.506, 1.525], [9.155, 7.302, 5.294], [10.326, 7.559, 12.349], [0.608, 1.002, 9.197], [12.329, 1.941, 10.052], [6.594, 9.42, 0.269], [9.342, 7.009, 0.742], [5.98, 8.817, 10.622], [10.774, 2.179, 8.125]], "Se": [[0.079, 5.05, 2.964], [9.197, 13.483, 4.088], [2.348, 7.463, 2.047], [6.839, 4.904, 3.872], [7.635, 5.497, 0.142], [0.533, 10.417, 0.412], [3.049, 13.194, 12.505], [4.616, 10.573, 0.96], [13.203, 0.394, 13.361], [5.352, 4.916, 11.188], [2.204, 10.328, 6.997], [11.481, 2.143, 2.977], [10.918, 11.575, 13.314], [10.23, 10.445, 2.502], [10.571, 6.217, 2.602], [2.494, 7.695, 12.318], [10.455, 4.257, 7.04], [8.857, 6.676, 10.667], [5.882, 4.898, 7.572], [1.279, 2.056, 1.643], [10.591, 10.252, 9.739], [4.232, 10.534, 10.623], [7.547, 12.397, 8.298], [4.712, 1.212, 9.427], [6.471, 1.497, 5.844], [3.14, 3.634, 4.78], [0.382, 11.222, 10.817], [13.322, 8.741, 4.093], [5.588, 11.436, 5.168], [13.427, 13.076, 7.883], [3.224, 6.934, 8.76], [11.383, 10.926, 6.176], [2.044, 3.084, 11.834], [2.813, 0.096, 6.376], [7.347, 8.499, 3.867], [9.572, 1.956, 12.855], [11.638, 7.429, 7.732], [4.43, 0.419, 2.615], [8.162, 2.342, 2.071], [0.56, 6.033, 6.092], [12.427, 4.359, 13.496], [13.706, 2.366, 5.844], [12.866, 12.818, 2.985], [5.962, 1.99, 13.035], [13.841, 4.337, 9.174], [2.382, 11.441, 3.4], [8.554, 2.01, 9.313], [8.343, 9.039, 7.193], [4.102, 4.467, 1.173], [7.536, 12.776, 0.541], [11.117, 13.514, 10.056], [12.697, 7.498, 11.829]]}}, "run_times": ["melt and quench on a learned NEP in LAMMPS, and an anneal on PET-MAD-S 1.6, 6 runs (96 to 104 atoms): 741 to 1,239 s each on 4 vCPUs (AMD EPYC, Intel Xeon).", "r²SCAN+rVV10 relaxation in VASP, 6 runs (96 to 104 atoms): 393 to 1,763 s each on 16 vCPUs (AMD EPYC, Intel Xeon).", "r²SCAN response to a field in VASP, 4 runs (96 to 104 atoms): 1,826 to 6,148 s each on 16 vCPUs (AMD EPYC).", "r²SCAN+rVV10 force constants in VASP, 3 runs (96 to 104 atoms): 372 to 769 s each on 16 vCPUs (AMD EPYC, Intel Xeon).", "r²SCAN+rVV10 elastic constants in VASP, 6 runs (96 to 104 atoms): 602 to 1,811 s each on 16 vCPUs (AMD EPYC, Intel Xeon).", "HSE06 levels in VASP, 4 runs (96 to 104 atoms): 152 to 265 s each on 16 vCPUs (AMD EPYC, Intel Xeon).", "r²SCAN optical spectrum in VASP, 4 runs (96 to 104 atoms): 328 to 781 s each on 16 vCPUs (AMD EPYC, Intel Xeon)."]}